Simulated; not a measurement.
{"formula": "Ca2CuFeO3S", "space_group": "P4/nmm", "property": "a calculation that gave no result", "of": {"calculation": "spin-polarised G₀W₀", "settings": {"start": "r²SCAN"}}, "method": {"name": "spin-polarised G₀W₀, for the crystal as relaxed in r²SCAN", "program": "VASP 6.6.1"}, "notes": ["The remaining notes are on the crystal's structure and ground state.", "r²SCAN can choose the wrong magnetic order, or give one to a crystal that really has none."], "caution": "The crystal's structure or ground state is in some doubt; see the notes after the results.", "structure": {"origin_choice": 2, "cell": {"a": 3.8, "c": 14.951}, "sites": [["Ca", "2c", 0.25, 0.25, 0.1894], ["Ca", "2c", 0.25, 0.25, 0.4137], ["Cu", "2a", 0.75, 0.25, 0], ["Fe", "2c", 0.25, 0.25, 0.6893], ["O", "2c", 0.25, 0.25, 0.5629], ["O", "4f", 0.75, 0.25, 0.2877], ["S", "2c", 0.25, 0.25, 0.9027]], "relaxed_in": "r²SCAN", "starting_structure": "a calculated one from the Materials Project"}, "ground_state": {"method": "r²SCAN", "program": "our DFT code", "energy_above_hull_meV_per_atom": 15, "magnetic_order": "antiferromagnetic"}, "notes_on_the_results": {"notes": ["In so large a cell the basis's effect is found with parallel spins, and with those r²SCAN+U left no gap.", "The remaining notes are on the crystal's structure and ground state.", "Without a U, the gap in r²SCAN of a compound with moments on an open d shell can be several times too narrow."]}, "run_times": {"this_calculation": ["VASP, ground state for G₀W₀, unfinished, 2 runs (16 atoms, 4 k-points): 81 s to 2.3 min each on 16 vCPUs (AMD EPYC)."]}}